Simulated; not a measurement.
{"series": "added Cl, on bare In₀.₅Ga₀.₅As(110)", "what_changes": "the coverage", "about": "These values are gathered from the members' own records, and the series may have further members that aren't given here. A pair of members is compared in the methods that have both. The methods disagree on it if two put it in opposite orders, each by more than any stated margin, and it's otherwise too close to tell if one is within that margin. Signs are counted likewise. A percentage is null where the mean size is within the margin. Agreement between methods doesn't show that they're right.", "quantities": [{"quantity": "the mean energy of 1/2 Cl₂(g) → Cl(surface), in eV", "methods_and_checks": ["r²SCAN+rVV10, on the lowest structures that a search on learned potentials and DFT's relaxations found. A mean or a change counts from the starting surface. RPBE, rev-vdW-DF2 and HSE06 are single points on the r²SCAN+rVV10 structures and lattice, and of those only rev-vdW-DF2 has dispersion. The cell keeps the untreated lattice, so a modified layer can be strained. Energies have no zero-point, thermal or spin–orbit terms, and none is a barrier. Against measurements, r²SCAN+rVV10 overbound atoms on metals by a mean 12% of their bonds (28% for halogens), where RPBE erred by 5%, and its shifts of levels were off by 38%. Both missed our marks. No binding energy was checked on a semiconductor."], "members": [{"member": "1.4 per nm², or 1/3 for each (1×1) cell of the unreconstructed face", "note": "Back bonds broken in the cell: 1. Added atoms that lie beneath a neighbour: 0. Atoms other than H, N, O, S and halogens that lie over 1.2 Å from the starting places that they best match: 1 As (up to 3.7 Å). New bonds among the surface's own atoms: 1 As–As.", "r²SCAN+rVV10": -1.79, "RPBE": -1.49, "rev-vdW-DF2": -1.74, "HSE06": -1.54}, {"member": "2.7 per nm², or 2/3 for each (1×1) cell of the unreconstructed face", "note": "Back bonds broken in the cell: 4. Added atoms that lie beneath a neighbour: 0. Atoms other than H, N, O, S and halogens that lie over 1.2 Å from the starting places that they best match: 1 As (up to 3.1 Å) and 1 In (up to 3.4 Å; 1 lifted by over 1.5 Å, and at most 1.8). New bonds among the surface's own atoms: 2 As–As and 1 As–In.", "r²SCAN+rVV10": -2.03, "RPBE": -1.57, "rev-vdW-DF2": -1.83, "HSE06": -1.8}, {"member": "4.1 per nm², or 1 for each (1×1) cell of the unreconstructed face", "note": "Back bonds broken in the cell: 5. Added atoms that lie beneath a neighbour: 0. Atoms other than H, N, O, S and halogens that lie over 1.2 Å from the starting places that they best match: 1 As (up to 3.7 Å) and 1 In (up to 7.3 Å; 1 lifted by over 1.5 Å, and at most 2.2). New bonds among the surface's own atoms: 2 As–As and 1 As–In.", "r²SCAN+rVV10": -1.92, "RPBE": -1.49, "rev-vdW-DF2": -1.75, "HSE06": -1.67}, {"member": "5.5 per nm², or 4/3 for each (1×1) cell of the unreconstructed face", "note": "Back bonds broken in the cell: 8. Added atoms that lie beneath a neighbour: 0. Atoms other than H, N, O, S and halogens that lie over 1.2 Å from the starting places that they best match: 2 As (up to 3.1 Å) and 2 In (up to 3.5 Å; 2 lifted by over 1.5 Å, and at most 1.8). New bonds among the surface's own atoms: 4 As–As and 2 As–In.", "r²SCAN+rVV10": -1.96, "RPBE": -1.52, "rev-vdW-DF2": -1.77, "HSE06": -1.72}, {"member": "8.2 per nm², or 2 for each (1×1) cell of the unreconstructed face", "note": "Back bonds broken in the cell: 13. Added atoms that lie beneath a neighbour: 0. Atoms other than H, N, O, S and halogens that lie over 1.2 Å from the starting places that they best match: 3 As (up to 5.5 Å), 2 Ga (up to 5.1 Å; 1 lifted by over 1.5 Å, and at most 2.4) and 2 In (up to 6.8 Å; 2 lifted by over 1.5 Å, and at most 2.2). New bonds among the surface's own atoms: 6 As–As, 1 As–Ga and 1 As–In.", "r²SCAN+rVV10": -1.83, "RPBE": -1.36, "rev-vdW-DF2": -1.66, "HSE06": -1.57}, {"member": "11.0 per nm², or 8/3 for each (1×1) cell of the unreconstructed face", "note": "Back bonds broken in the cell: 15. Added atoms that lie beneath a neighbour: 6. Atoms other than H, N, O, S and halogens that lie over 1.2 Å from the starting places that they best match: 4 As (up to 4.5 Å), 2 Ga (up to 3.7 Å; 1 lifted by over 1.5 Å, and at most 1.8) and 2 In (up to 7.4 Å; 2 lifted by over 1.5 Å, and at most 4.3). With so many moved, another matching of the atoms could give far fewer broken and new bonds. New bonds among the surface's own atoms: 7 As–As and 2 As–Ga.", "r²SCAN+rVV10": -1.72, "RPBE": -1.28, "rev-vdW-DF2": -1.56, "HSE06": -1.47}, {"member": "12.3 per nm², or 3 for each (1×1) cell of the unreconstructed face", "note": "Back bonds broken in the cell: 21. Added atoms that lie beneath a neighbour: 5. Atoms other than H, N, O, S and halogens that lie over 1.2 Å from the starting places that they best match: 6 As (up to 3.0 Å), 3 Ga (up to 5.5 Å; 3 lifted by over 1.5 Å, and at most 4.6) and 3 In (up to 4.8 Å; 3 lifted by over 1.5 Å, and at most 2.2). With so many moved, another matching of the atoms could give far fewer broken and new bonds. New bonds among the surface's own atoms: 9 As–As and 3 As–In.", "r²SCAN+rVV10": -1.67, "RPBE": -1.3, "rev-vdW-DF2": -1.53, "HSE06": -1.44}, {"member": "16.5 per nm², or 4 for each (1×1) cell of the unreconstructed face", "note": "Back bonds broken in the cell: 19. Added atoms that lie beneath a neighbour: 8. Atoms other than H, N, O, S and halogens that lie over 1.2 Å from the starting places that they best match: 6 As (up to 3.5 Å; 2 lifted by over 1.5 Å, and at most 1.7), 3 Ga (up to 6.4 Å; 3 lifted by over 1.5 Å, and at most 5.0) and 3 In (up to 1.8 Å). With so many moved, another matching of the atoms could give far fewer broken and new bonds. New bonds among the surface's own atoms: 6 As–As and 1 As–In.", "r²SCAN+rVV10": -1.59, "RPBE": -1.12, "rev-vdW-DF2": -1.44, "HSE06": -1.33}], "agreement": {"margin": 0.03, "all methods": {"on_each_member's_sign": {"agree": 8, "disagree": 0}, "on_each_pair's_order": {"agree": 23, "disagree": 1, "too_close_to_tell": 4}}, "RPBE against r²SCAN+rVV10": {"on_each_member's_sign": {"agree": 8, "disagree": 0}, "on_each_pair's_order": {"agree": 23, "disagree": 1, "too_close_to_tell": 4}, "mean_difference": 0.422, "mean_absolute_difference_as_percent_of_the_mean_size": 23.3, "mean_absolute_difference_in_changes_between_members_as_percent_of_their_mean_size": 34.4}, "rev-vdW-DF2 against r²SCAN+rVV10": {"on_each_member's_sign": {"agree": 8, "disagree": 0}, "on_each_pair's_order": {"agree": 23, "disagree": 1, "too_close_to_tell": 4}, "mean_difference": 0.154, "mean_absolute_difference_as_percent_of_the_mean_size": 8.5, "mean_absolute_difference_in_changes_between_members_as_percent_of_their_mean_size": 26.5}, "HSE06 against r²SCAN+rVV10": {"on_each_member's_sign": {"agree": 8, "disagree": 0}, "on_each_pair's_order": {"agree": 26, "disagree": 0, "too_close_to_tell": 2}, "mean_difference": 0.246, "mean_absolute_difference_as_percent_of_the_mean_size": 13.6, "mean_absolute_difference_in_changes_between_members_as_percent_of_their_mean_size": 7.5}}}, {"quantity": "the rise of the vacuum level over the slab's inside, in eV", "methods_and_checks": ["r²SCAN+rVV10, on the lowest structures that a search on learned potentials and DFT's relaxations found. A mean or a change counts from the starting surface. RPBE, rev-vdW-DF2 and HSE06 are single points on the r²SCAN+rVV10 structures and lattice, and of those only rev-vdW-DF2 has dispersion. The cell keeps the untreated lattice, so a modified layer can be strained. Energies have no zero-point, thermal or spin–orbit terms, and none is a barrier. Against measurements, r²SCAN+rVV10 overbound atoms on metals by a mean 12% of their bonds (28% for halogens), where RPBE erred by 5%, and its shifts of levels were off by 38%. Both missed our marks. No binding energy was checked on a semiconductor. A rebuilt layer's shift of levels depends on the structure that its search ended in, which all the methods share. In 76 such layers a second search moved it by a mean 22% (0.24 eV) in r²SCAN+rVV10, and by up to 2 eV, with a change of sign. It moved 78 plain overlayers' shifts by a mean 4%, and seven of those by 0.05 to 0.5 eV."], "members": [{"member": "1.4 per nm², or 1/3 for each (1×1) cell of the unreconstructed face", "r²SCAN+rVV10": 0.29, "RPBE": 0.3, "rev-vdW-DF2": 0.28, "HSE06": 0.31}, {"member": "2.7 per nm², or 2/3 for each (1×1) cell of the unreconstructed face", "r²SCAN+rVV10": 0.95, "RPBE": 0.96, "rev-vdW-DF2": 0.94, "HSE06": 0.99}, {"member": "4.1 per nm², or 1 for each (1×1) cell of the unreconstructed face", "r²SCAN+rVV10": 1.14, "RPBE": 1.16, "rev-vdW-DF2": 1.13, "HSE06": 1.21}, {"member": "5.5 per nm², or 4/3 for each (1×1) cell of the unreconstructed face", "r²SCAN+rVV10": 1.62, "RPBE": 1.63, "rev-vdW-DF2": 1.59, "HSE06": 1.71}, {"member": "8.2 per nm², or 2 for each (1×1) cell of the unreconstructed face", "r²SCAN+rVV10": 1.15, "RPBE": 1.21, "rev-vdW-DF2": 1.2, "HSE06": 1.23}, {"member": "11.0 per nm², or 8/3 for each (1×1) cell of the unreconstructed face", "r²SCAN+rVV10": 1.84, "RPBE": 1.83, "rev-vdW-DF2": 1.79, "HSE06": 1.93}, {"member": "12.3 per nm², or 3 for each (1×1) cell of the unreconstructed face", "r²SCAN+rVV10": 1.53, "RPBE": 1.59, "rev-vdW-DF2": 1.58, "HSE06": 1.62}, {"member": "16.5 per nm², or 4 for each (1×1) cell of the unreconstructed face", "r²SCAN+rVV10": 1.94, "RPBE": 1.95, "rev-vdW-DF2": 1.92, "HSE06": 2.06}], "agreement": {"margin": 0.03, "all methods": {"on_each_member's_sign": {"agree": 8, "disagree": 0}, "on_each_pair's_order": {"agree": 26, "disagree": 0, "too_close_to_tell": 2}}, "RPBE against r²SCAN+rVV10": {"on_each_member's_sign": {"agree": 8, "disagree": 0}, "on_each_pair's_order": {"agree": 27, "disagree": 0, "too_close_to_tell": 1}, "mean_difference": 0.0212, "mean_absolute_difference_as_percent_of_the_mean_size": 1.8, "mean_absolute_difference_in_changes_between_members_as_percent_of_their_mean_size": 4.3}, "rev-vdW-DF2 against r²SCAN+rVV10": {"on_each_member's_sign": {"agree": 8, "disagree": 0}, "on_each_pair's_order": {"agree": 26, "disagree": 0, "too_close_to_tell": 2}, "mean_difference": -0.00375, "mean_absolute_difference_as_percent_of_the_mean_size": 2.2, "mean_absolute_difference_in_changes_between_members_as_percent_of_their_mean_size": 6.3}, "HSE06 against r²SCAN+rVV10": {"on_each_member's_sign": {"agree": 8, "disagree": 0}, "on_each_pair's_order": {"agree": 27, "disagree": 0, "too_close_to_tell": 1}, "mean_difference": 0.075, "mean_absolute_difference_as_percent_of_the_mean_size": 5.7, "mean_absolute_difference_in_changes_between_members_as_percent_of_their_mean_size": 5.7}}}, {"quantity": "the energy to take off In(g), in eV", "methods_and_checks": ["r²SCAN+rVV10. Each value is one local removal from the lowest structure that a search found, with ligands from within 5 Å. What stays behind was only relaxed, so a value is an upper bound, and can jump by several eV between members with the atom that was within reach and how well its hole heals. All the methods share those structures, so their agreement doesn't make such a jump a trend in etching. None has been checked against a measurement. RPBE, rev-vdW-DF2 and HSE06 are single points on the r²SCAN+rVV10 structures and lattice, and of those only rev-vdW-DF2 has dispersion. The cell keeps the untreated lattice, so a modified layer can be strained. Energies have no zero-point, thermal or spin–orbit terms, and none is a barrier."], "members": [{"member": "1.4 per nm², or 1/3 for each (1×1) cell of the unreconstructed face", "note": "Bonds cut: 3 As–In and 1 In–Cl.", "r²SCAN+rVV10": 4.69, "RPBE": 3.79, "rev-vdW-DF2": 4.26, "HSE06": 4.36}, {"member": "16.5 per nm², or 4 for each (1×1) cell of the unreconstructed face", "note": "Bonds cut: 2 As–In and 2 In–Cl.", "r²SCAN+rVV10": 4.52, "RPBE": 3.17, "rev-vdW-DF2": 3.86, "HSE06": 4.09}], "agreement": {"margin": 0.03, "all methods": {"on_each_member's_sign": {"agree": 2, "disagree": 0}, "on_each_pair's_order": {"agree": 1, "disagree": 0}}, "RPBE against r²SCAN+rVV10": {"on_each_member's_sign": {"agree": 2, "disagree": 0}, "on_each_pair's_order": {"agree": 1, "disagree": 0}, "mean_difference": -1.12, "mean_absolute_difference_as_percent_of_the_mean_size": 24.4, "mean_absolute_difference_in_changes_between_members_as_percent_of_their_mean_size": 264.7}, "rev-vdW-DF2 against r²SCAN+rVV10": {"on_each_member's_sign": {"agree": 2, "disagree": 0}, "on_each_pair's_order": {"agree": 1, "disagree": 0}, "mean_difference": -0.545, "mean_absolute_difference_as_percent_of_the_mean_size": 11.8, "mean_absolute_difference_in_changes_between_members_as_percent_of_their_mean_size": 135.3}, "HSE06 against r²SCAN+rVV10": {"on_each_member's_sign": {"agree": 2, "disagree": 0}, "on_each_pair's_order": {"agree": 1, "disagree": 0}, "mean_difference": -0.38, "mean_absolute_difference_as_percent_of_the_mean_size": 8.3, "mean_absolute_difference_in_changes_between_members_as_percent_of_their_mean_size": 58.8}}}, {"quantity": "the energy to take off InCl(g), in eV", "methods_and_checks": ["r²SCAN+rVV10. Each value is one local removal from the lowest structure that a search found, with ligands from within 5 Å. What stays behind was only relaxed, so a value is an upper bound, and can jump by several eV between members with the atom that was within reach and how well its hole heals. All the methods share those structures, so their agreement doesn't make such a jump a trend in etching. None has been checked against a measurement. RPBE, rev-vdW-DF2 and HSE06 are single points on the r²SCAN+rVV10 structures and lattice, and of those only rev-vdW-DF2 has dispersion. The cell keeps the untreated lattice, so a modified layer can be strained. Energies have no zero-point, thermal or spin–orbit terms, and none is a barrier."], "members": [{"member": "2.7 per nm², or 2/3 for each (1×1) cell of the unreconstructed face", "note": "Bonds cut: 2 As–In and 1 In–Cl. It had 1 of its 1 ligand already.", "r²SCAN+rVV10": 2.59, "RPBE": 1.28, "rev-vdW-DF2": 1.89, "HSE06": 2.23}, {"member": "4.1 per nm², or 1 for each (1×1) cell of the unreconstructed face", "note": "Bonds cut: 1 As–In and 2 In–Cl. It had 1 of its 1 ligand already.", "r²SCAN+rVV10": 2.67, "RPBE": 1.41, "rev-vdW-DF2": 2.0, "HSE06": 2.12}, {"member": "5.5 per nm², or 4/3 for each (1×1) cell of the unreconstructed face", "note": "Bonds cut: 2 As–In and 1 In–Cl. It had 1 of its 1 ligand already.", "r²SCAN+rVV10": 2.28, "RPBE": 1.08, "rev-vdW-DF2": 1.64, "HSE06": 1.93}, {"member": "8.2 per nm², or 2 for each (1×1) cell of the unreconstructed face", "note": "Bonds cut: 1 As–In and 2 In–Cl. It had 1 of its 1 ligand already.", "r²SCAN+rVV10": 1.62, "RPBE": 0.24, "rev-vdW-DF2": 1.09, "HSE06": 1.0}, {"member": "12.3 per nm², or 3 for each (1×1) cell of the unreconstructed face", "note": "Bonds cut: 1 As–In and 4 In–Cl. It had 1 of its 1 ligand already.", "r²SCAN+rVV10": 2.24, "RPBE": 0.71, "rev-vdW-DF2": 1.61, "HSE06": 1.49}], "agreement": {"margin": 0.03, "all methods": {"on_each_member's_sign": {"agree": 5, "disagree": 0}, "on_each_pair's_order": {"agree": 8, "disagree": 1, "too_close_to_tell": 1}}, "RPBE against r²SCAN+rVV10": {"on_each_member's_sign": {"agree": 5, "disagree": 0}, "on_each_pair's_order": {"agree": 10, "disagree": 0}, "mean_difference": -1.34, "mean_absolute_difference_as_percent_of_the_mean_size": 58.6, "mean_absolute_difference_in_changes_between_members_as_percent_of_their_mean_size": 31.8}, "rev-vdW-DF2 against r²SCAN+rVV10": {"on_each_member's_sign": {"agree": 5, "disagree": 0}, "on_each_pair's_order": {"agree": 9, "disagree": 0, "too_close_to_tell": 1}, "mean_difference": -0.634, "mean_absolute_difference_as_percent_of_the_mean_size": 27.8, "mean_absolute_difference_in_changes_between_members_as_percent_of_their_mean_size": 15.5}, "HSE06 against r²SCAN+rVV10": {"on_each_member's_sign": {"agree": 5, "disagree": 0}, "on_each_pair's_order": {"agree": 9, "disagree": 1}, "mean_difference": -0.526, "mean_absolute_difference_as_percent_of_the_mean_size": 23.1, "mean_absolute_difference_in_changes_between_members_as_percent_of_their_mean_size": 43.3}}}, {"quantity": "the energy to take off InCl₃(g), in eV", "methods_and_checks": ["r²SCAN+rVV10. Each value is one local removal from the lowest structure that a search found, with ligands from within 5 Å. What stays behind was only relaxed, so a value is an upper bound, and can jump by several eV between members with the atom that was within reach and how well its hole heals. All the methods share those structures, so their agreement doesn't make such a jump a trend in etching. None has been checked against a measurement. RPBE, rev-vdW-DF2 and HSE06 are single points on the r²SCAN+rVV10 structures and lattice, and of those only rev-vdW-DF2 has dispersion. The cell keeps the untreated lattice, so a modified layer can be strained. Energies have no zero-point, thermal or spin–orbit terms, and none is a barrier."], "members": [{"member": "2.7 per nm², or 2/3 for each (1×1) cell of the unreconstructed face", "note": "Bonds cut: 2 As–In, 1 In–Cl and 2 Ga–Cl. It had 2 of its 3 ligands, and took 1 from other atoms.", "r²SCAN+rVV10": 3.26, "RPBE": 1.53, "rev-vdW-DF2": 2.7, "HSE06": 2.57}, {"member": "4.1 per nm², or 1 for each (1×1) cell of the unreconstructed face", "note": "Bonds cut: 1 As–In, 1 Ga–Cl and 1 In–Cl. It had 3 of its 3 ligands already.", "r²SCAN+rVV10": 3.11, "RPBE": 1.65, "rev-vdW-DF2": 2.7, "HSE06": 2.37}, {"member": "5.5 per nm², or 4/3 for each (1×1) cell of the unreconstructed face", "note": "Bonds cut: 2 As–In, 1 In–Cl and 2 Ga–Cl. It had 2 of its 3 ligands, and took 1 from other atoms.", "r²SCAN+rVV10": 3.36, "RPBE": 1.63, "rev-vdW-DF2": 2.79, "HSE06": 2.63}, {"member": "8.2 per nm², or 2 for each (1×1) cell of the unreconstructed face", "note": "Bonds cut: 1 As–In and 2 In–Cl. It had 3 of its 3 ligands already.", "r²SCAN+rVV10": 2.67, "RPBE": 0.5, "rev-vdW-DF2": 2.03, "HSE06": 1.59}, {"member": "11.0 per nm², or 8/3 for each (1×1) cell of the unreconstructed face", "note": "Bonds cut: 3 In–Cl. It had 3 of its 3 ligands already.", "r²SCAN+rVV10": 1.34, "RPBE": 0.15, "rev-vdW-DF2": 1.13, "HSE06": 0.61}, {"member": "12.3 per nm², or 3 for each (1×1) cell of the unreconstructed face", "note": "Bonds cut: 1 As–In, 2 In–Cl and 2 Ga–Cl. It had 3 of its 3 ligands already.", "r²SCAN+rVV10": 3.0, "RPBE": 1.65, "rev-vdW-DF2": 2.63, "HSE06": 2.34}, {"member": "16.5 per nm², or 4 for each (1×1) cell of the unreconstructed face", "note": "Bonds cut: 2 As–In, 1 In–Cl, 2 Ga–Cl and 1 As–Cl. It had 2 of its 3 ligands, but by the net change it left 1 of those behind, and took 2 from other atoms.", "r²SCAN+rVV10": 1.83, "RPBE": 0.06, "rev-vdW-DF2": 1.42, "HSE06": 0.93}], "agreement": {"margin": 0.03, "all methods": {"on_each_member's_sign": {"agree": 7, "disagree": 0}, "on_each_pair's_order": {"agree": 15, "disagree": 3, "too_close_to_tell": 3}}, "RPBE against r²SCAN+rVV10": {"on_each_member's_sign": {"agree": 7, "disagree": 0}, "on_each_pair's_order": {"agree": 15, "disagree": 3, "too_close_to_tell": 3}, "mean_difference": -1.63, "mean_absolute_difference_as_percent_of_the_mean_size": 61.4, "mean_absolute_difference_in_changes_between_members_as_percent_of_their_mean_size": 43.3}, "rev-vdW-DF2 against r²SCAN+rVV10": {"on_each_member's_sign": {"agree": 7, "disagree": 0}, "on_each_pair's_order": {"agree": 20, "disagree": 0, "too_close_to_tell": 1}, "mean_difference": -0.453, "mean_absolute_difference_as_percent_of_the_mean_size": 17.1, "mean_absolute_difference_in_changes_between_members_as_percent_of_their_mean_size": 19.7}, "HSE06 against r²SCAN+rVV10": {"on_each_member's_sign": {"agree": 7, "disagree": 0}, "on_each_pair's_order": {"agree": 20, "disagree": 0, "too_close_to_tell": 1}, "mean_difference": -0.79, "mean_absolute_difference_as_percent_of_the_mean_size": 29.8, "mean_absolute_difference_in_changes_between_members_as_percent_of_their_mean_size": 18.1}}}, {"quantity": "the energy to take off GaCl₃(g), in eV", "methods_and_checks": ["r²SCAN+rVV10. Each value is one local removal from the lowest structure that a search found, with ligands from within 5 Å. What stays behind was only relaxed, so a value is an upper bound, and can jump by several eV between members with the atom that was within reach and how well its hole heals. All the methods share those structures, so their agreement doesn't make such a jump a trend in etching. None has been checked against a measurement. RPBE, rev-vdW-DF2 and HSE06 are single points on the r²SCAN+rVV10 structures and lattice, and of those only rev-vdW-DF2 has dispersion. The cell keeps the untreated lattice, so a modified layer can be strained. Energies have no zero-point, thermal or spin–orbit terms, and none is a barrier."], "members": [{"member": "2.7 per nm², or 2/3 for each (1×1) cell of the unreconstructed face", "note": "Bonds cut: 2 As–Ga, 2 In–Cl and 1 Ga–Cl. It had 2 of its 3 ligands, and took 1 from other atoms.", "r²SCAN+rVV10": 3.21, "RPBE": 1.44, "rev-vdW-DF2": 2.7, "HSE06": 2.4}, {"member": "4.1 per nm², or 1 for each (1×1) cell of the unreconstructed face", "note": "Bonds cut: 2 As–Ga, 1 Ga–Cl and 4 In–Cl. It had 2 of its 3 ligands, but by the net change it left 1 of those behind, and took 2 from other atoms.", "r²SCAN+rVV10": 3.87, "RPBE": 2.01, "rev-vdW-DF2": 3.27, "HSE06": 2.89}, {"member": "5.5 per nm², or 4/3 for each (1×1) cell of the unreconstructed face", "note": "Bonds cut: 2 As–Ga and 2 In–Cl. It had 2 of its 3 ligands, and took 1 from other atoms.", "r²SCAN+rVV10": 2.58, "RPBE": 1.0, "rev-vdW-DF2": 2.2, "HSE06": 1.78}, {"member": "8.2 per nm², or 2 for each (1×1) cell of the unreconstructed face", "note": "Bonds cut: 3 As–Ga and 2 In–Cl. It had 1 of its 3 ligands, and took 2 from other atoms.", "r²SCAN+rVV10": 2.29, "RPBE": 0.29, "rev-vdW-DF2": 1.62, "HSE06": 1.4}, {"member": "11.0 per nm², or 8/3 for each (1×1) cell of the unreconstructed face", "note": "Bonds cut: 2 As–Ga, 1 Ga–Cl and 2 In–Cl. It had 2 of its 3 ligands, but by the net change it left 1 of those behind, and took 2 from other atoms.", "r²SCAN+rVV10": 1.42, "RPBE": 0.44, "rev-vdW-DF2": 1.19, "HSE06": 0.89}, {"member": "12.3 per nm², or 3 for each (1×1) cell of the unreconstructed face", "note": "Bonds cut: 1 Ga–Cl and 1 In–Cl. It had 3 of its 3 ligands already.", "r²SCAN+rVV10": 1.22, "RPBE": 0.13, "rev-vdW-DF2": 1.0, "HSE06": 0.62}, {"member": "16.5 per nm², or 4 for each (1×1) cell of the unreconstructed face", "note": "Bonds cut: 1 Ga–Cl. It had 3 of its 3 ligands already.", "r²SCAN+rVV10": 0.84, "RPBE": -0.26, "rev-vdW-DF2": 0.71, "HSE06": 0.16}], "agreement": {"margin": 0.03, "all methods": {"on_each_member's_sign": {"agree": 6, "disagree": 1}, "on_each_pair's_order": {"agree": 20, "disagree": 1}}, "RPBE against r²SCAN+rVV10": {"on_each_member's_sign": {"agree": 6, "disagree": 1}, "on_each_pair's_order": {"agree": 20, "disagree": 1}, "mean_difference": -1.48, "mean_absolute_difference_as_percent_of_the_mean_size": 67.3, "mean_absolute_difference_in_changes_between_members_as_percent_of_their_mean_size": 37.0}, "rev-vdW-DF2 against r²SCAN+rVV10": {"on_each_member's_sign": {"agree": 7, "disagree": 0}, "on_each_pair's_order": {"agree": 21, "disagree": 0}, "mean_difference": -0.391, "mean_absolute_difference_as_percent_of_the_mean_size": 17.8, "mean_absolute_difference_in_changes_between_members_as_percent_of_their_mean_size": 18.7}, "HSE06 against r²SCAN+rVV10": {"on_each_member's_sign": {"agree": 7, "disagree": 0}, "on_each_pair's_order": {"agree": 21, "disagree": 0}, "mean_difference": -0.756, "mean_absolute_difference_as_percent_of_the_mean_size": 34.3, "mean_absolute_difference_in_changes_between_members_as_percent_of_their_mean_size": 14.5}}}, {"quantity": "the energy to take off AsCl₃(g), in eV", "methods_and_checks": ["r²SCAN+rVV10. Each value is one local removal from the lowest structure that a search found, with ligands from within 5 Å. What stays behind was only relaxed, so a value is an upper bound, and can jump by several eV between members with the atom that was within reach and how well its hole heals. All the methods share those structures, so their agreement doesn't make such a jump a trend in etching. None has been checked against a measurement. RPBE, rev-vdW-DF2 and HSE06 are single points on the r²SCAN+rVV10 structures and lattice, and of those only rev-vdW-DF2 has dispersion. The cell keeps the untreated lattice, so a modified layer can be strained. Energies have no zero-point, thermal or spin–orbit terms, and none is a barrier."], "members": [{"member": "2.7 per nm², or 2/3 for each (1×1) cell of the unreconstructed face", "note": "Bonds cut: 2 As–As, 1 As–In, 2 In–Cl and 2 Ga–Cl. It had none of its 3 ligands, and took 3 from other atoms.", "r²SCAN+rVV10": 4.36, "RPBE": 2.64, "rev-vdW-DF2": 3.5, "HSE06": 3.71}, {"member": "4.1 per nm², or 1 for each (1×1) cell of the unreconstructed face", "note": "Bonds cut: 2 As–As, 1 In–Cl and 3 Ga–Cl. It had none of its 3 ligands, and took 3 from other atoms. With the rest in its lowest known form it would be 3.69 eV in r²SCAN+rVV10.", "r²SCAN+rVV10": 4.71, "RPBE": 2.91, "rev-vdW-DF2": 4.05, "HSE06": 3.84}, {"member": "5.5 per nm², or 4/3 for each (1×1) cell of the unreconstructed face", "note": "Bonds cut: 2 As–As, 1 As–In, 3 In–Cl and 2 Ga–Cl. It had none of its 3 ligands, and took 3 from other atoms.", "r²SCAN+rVV10": 3.83, "RPBE": 2.2, "rev-vdW-DF2": 3.19, "HSE06": 3.1}, {"member": "8.2 per nm², or 2 for each (1×1) cell of the unreconstructed face", "note": "Bonds cut: 2 As–As, 1 As–In and 6 In–Cl. It had none of its 3 ligands, and took 3 from other atoms.", "r²SCAN+rVV10": 3.31, "RPBE": 1.07, "rev-vdW-DF2": 2.38, "HSE06": 2.35}, {"member": "11.0 per nm², or 8/3 for each (1×1) cell of the unreconstructed face", "note": "Bonds cut: 2 As–As, 1 Ga–Cl and 2 In–Cl. It had 1 of its 3 ligands, and took 2 from other atoms.", "r²SCAN+rVV10": 2.39, "RPBE": 0.66, "rev-vdW-DF2": 1.97, "HSE06": 1.54}, {"member": "12.3 per nm², or 3 for each (1×1) cell of the unreconstructed face", "note": "Bonds cut: 2 As–As, 1 As–In, 3 Ga–Cl and 1 In–Cl. It had none of its 3 ligands, and took 3 from other atoms.", "r²SCAN+rVV10": 2.93, "RPBE": 1.29, "rev-vdW-DF2": 2.38, "HSE06": 2.18}, {"member": "16.5 per nm², or 4 for each (1×1) cell of the unreconstructed face", "note": "Bonds cut: 1 As–As, 1 As–Cl and 2 Ga–Cl. It had 2 of its 3 ligands, but by the net change it left 1 of those behind, and took 2 from other atoms.", "r²SCAN+rVV10": 1.68, "RPBE": 0.16, "rev-vdW-DF2": 1.45, "HSE06": 0.88}], "agreement": {"margin": 0.03, "all methods": {"on_each_member's_sign": {"agree": 7, "disagree": 0}, "on_each_pair's_order": {"agree": 20, "disagree": 1}}, "RPBE against r²SCAN+rVV10": {"on_each_member's_sign": {"agree": 7, "disagree": 0}, "on_each_pair's_order": {"agree": 20, "disagree": 1}, "mean_difference": -1.75, "mean_absolute_difference_as_percent_of_the_mean_size": 52.9, "mean_absolute_difference_in_changes_between_members_as_percent_of_their_mean_size": 18.6}, "rev-vdW-DF2 against r²SCAN+rVV10": {"on_each_member's_sign": {"agree": 7, "disagree": 0}, "on_each_pair's_order": {"agree": 20, "disagree": 0, "too_close_to_tell": 1}, "mean_difference": -0.613, "mean_absolute_difference_as_percent_of_the_mean_size": 18.5, "mean_absolute_difference_in_changes_between_members_as_percent_of_their_mean_size": 22.2}, "HSE06 against r²SCAN+rVV10": {"on_each_member's_sign": {"agree": 7, "disagree": 0}, "on_each_pair's_order": {"agree": 21, "disagree": 0}, "mean_difference": -0.801, "mean_absolute_difference_as_percent_of_the_mean_size": 24.2, "mean_absolute_difference_in_changes_between_members_as_percent_of_their_mean_size": 9.4}}}]}